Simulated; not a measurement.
{"formula": "ScMgRh", "space_group": "I4mm", "property": "optical response and colour of a metal", "method": {"name": "r²SCAN", "program": "dft", "known_error": "In our tests on 21 metals, its reflectance near 633 nm missed the measured one by 4 percentage points in the median, but by 19 to 28 in copper, TiN and AuAl₂, and in an earlier test by 38 in VN."}, "notes": ["The spectrum is that of independent particles, without local fields or spin–orbit coupling. The free electrons' damping isn't calculated, but taken as 0.1 eV. The transitions between bands are smeared by 0.1 eV, and their lifetimes, which would smooth peaks and dips, are left out.", "A reflectance is a flat surface's at normal incidence, and the colour is that of its mirror reflection in daylight. They and ε are means over polarisations. The film is free-standing and has that mean ε, and the sunlight is AM1.5G. The sphere is far smaller than the wavelength, and a value for a range is a mean over photon energy. The dip is the lowest clear local minimum from 390 to 750 nm, and its place is only rough.", "The lowest plasmon is taken as the first energy at which ε₁ rises through zero with an ε₂ under 2, or under 5 if that zero is sharp. The strongest peak of energy loss can lie far higher. Over 8 eV ε₁ often grazes zero, so the plasmon can be many eV wide, and another zero could have counted. Its energy hasn't been tested against measurement."], "values": {"unscreened_plasma_energy_of_free_electrons_eV": 1.93, "least_unscreened_plasma_energy_over_polarisations_eV": 1.79, "polarisation_of_plasmon_and_onset": "along c", "lowest_plasmon_eV": 11.86, "interband_onset_eV": null, "reflectance_percent": {"450 nm": 41, "550 nm": 45, "633 nm": 48, "650 nm": 48}, "permittivity_at_633_nm": {"ε1": 0.26, "ε2": 13}, "dip_in_reflectance": {"wavelength_nm": 460, "reflectance_percent": 41}, "interband_ε2": {"0.5 eV": 91, "0.75 eV": 64, "1 eV": 47, "1.25 eV": 27, "1.5 eV": 18, "2 eV": 13, "3 eV": 14, "5 eV": 8.5}, "colour_CIELAB": {"L*": 73, "a*": 1, "b*": 4, "C*": 4}, "sunlight_absorbed_by_an_opaque_piece_percent": 44, "daylight_through_a_10_nm_film_percent": 35, "width_of_hyperbolic_range_eV": 0.0, "absorption_of_a_small_sphere_in_water_um2_per_um3": {"400 to 700 nm": 18, "700 to 1350 nm": 6.4}, "mean_interband_ε2_from_800_to_2500_nm": 46}, "structure": {"cell": {"a": 3.211, "c": 10.728}, "sites": [["Sc", "2a", 0, 0, 0], ["Mg", "2a", 0, 0, 0.2805], ["Rh", "2a", 0, 0, 0.6339]], "relaxed_in": "r²SCAN", "starting_structure": "a calculated one from the Alexandria database"}, "ground_state": {"method": "r²SCAN", "program": "dft", "energy_above_hull_meV_per_atom": 100, "magnetic_order": "none"}, "notes_on_the_results": {"notes": ["The free electrons' plasma energy is 1.93 eV (1.8 across c and 2.2 along c). The plasmon is given for light polarised along c, where the crystal conducts best. That polarisation's ε₁ first rises through zero at 0.16 eV, but with an ε₂ of 114 that is too damped to count as a plasmon. The lowest zero that is sharp, or has little loss, is the plasmon at 11.86 eV.", "Up to 8 eV, the mean ε₂ of the transitions between bands has local peaks of 92 at 0.5 eV and 6.9 at 6.2 eV. For light polarised along c, the ε₂ of the transitions between bands is already over 1 at 0.3 eV, the lowest energy that is looked at, so no onset is given. A clear window, in which it stays under 1 just above the plasmon, is looked for only where the plasmon lies under 5 eV.", "At 633 nm, by axis, ε is 3.4 + 13i across c and −6.0 + 12i along c. Depending on the polarisation, it reflects 43% across c and 58% along c, a contrast of 15 points.", "The absorption of a small sphere of it in water has no strong, clear peak between 0.5 and 5 eV, but rises to 60 μm² per μm³ by 5 eV. The sphere's plasmon needs ε₁ near −3.5 and a small ε₂.", "From 1.72 eV to 2.54 eV, ε₁ is negative for one polarisation and positive for another, and that is the widest of several such stretches. But to count as hyperbolic it has to be larger in size than ε₂ in both, and no such range is 0.05 eV wide. Within that stretch it comes nearest at 2.26 eV, where ε is 4.9 + 13i across c and −3.4 + 9.4i along c."]}, "run_times": {"this_property": ["r²SCAN single point with independent-particle optics (3 atoms, 1,125 k-points, 47 bands, k·p interpolation between the k-points): 36 s on 4 vCPUs (Intel Xeon)."]}}